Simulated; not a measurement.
{"formula": "Ti2Ni2GaSb", "space_group": "I-42d", "property": "point defect", "of": {"defect": "Sn on Sb's site"}, "method": {"name": "HSE06 supercell at one k-point, with the atoms held where r²SCAN left them after a search in PBEsol, and corrected for its size", "program": "VASP 6.6.1, with our DFT code for the band gap and the permittivities, and pydefect 0.10.1 for the correction"}, "notes": ["Charges from +1 to −1 were calculated, in a supercell of 60 atoms whose images lie 10.8 Å apart. There, at one mean-value k-point, away from Γ, VASP relaxed eight defect structures with PBEsol, and then, with r²SCAN, the best at each charge that the defect held. A relaxation stops, often at its first step in the second functional, once it is predicted to gain under 4 meV more in the first or 8 meV in the second, and that gain is counted. One that runs out of steps may have up to 50 meV left. The size correction (after Kumagai and Oba) uses a static permittivity of 28 to 29 by axis.", "This method can miss carriers that trap themselves on low-spin Co in its oxides, so it may miss one on Ni here, and a shallow level may in truth be deep.", "Only the nearest neighbours are listed, so longer bonds may be left out.", "A shallow level's depth isn't the hybrid's own, since the model takes its mass and permittivity from the study in r²SCAN.", "The remaining notes are on the crystal's structure and ground state.", "In an intermetallic compound, boride, carbide or silicide of a transition metal, the gap in r²SCAN can be too wide as well as too narrow."], "caution": "Some of these results are doubtful; see the notes after them.", "structure": {"cell": {"a": 5.783, "c": 11.537}, "sites": [["Ti", "8c", 0, 0, 0.2422], ["Ni", "8d", 0.2453, 0.25, 0.125], ["Ga", "4a", 0, 0, 0], ["Sb", "4b", 0, 0, 0.5]], "relaxed_in": "r²SCAN", "starting_structure": "a calculated one from the Open Quantum Materials Database"}, "values": {"host_band_gap_eV": 0.71, "stable_charges": [0, -1], "transition_levels": [{"charges": "0/-1", "above_valence_band_eV": 0.04, "below_conduction_band_eV": 0.67, "kind": "shallow acceptor"}]}, "ground_state": {"method": "r²SCAN", "program": "our DFT code", "energy_above_hull_meV_per_atom": 0, "magnetic_order": "none"}, "notes_on_the_results": {"notes": ["VASP then ran HSE06 on two of the defect's structures and on the perfect cell, with the atoms held. Those are the states that were stable in r²SCAN or might become so, and the hybrid hasn't tested any other charge. The valence-band top is the perfect cell's highest level, moved by r²SCAN's step from its k-point to the true top, and the gap of 0.7 eV is HSE06's by our DFT code. These values leave out spin–orbit coupling, which hardly changes the ground state's gap.", "As the Fermi level rises through the gap, the defect's charge goes from 0 to −1. (0/−1) is shallow: no deeper state of its hole was found, and a hydrogen-like model with a calculated band mass of 2.2 free-electron masses binds it by roughly 0.037 eV. No positive state was found to be stable in the gap.", "Counting from the valence-band top, the study from r²SCAN's energies, in the same gap, has (0/−1) shallow, about 0.037 eV from the valence-band top by a hydrogen-like model.", "At a charge of −1, it has 4 Ni at 2.54 Å and 6 Ti at 2.87 to 2.96 Å, where Sb had 4 Ni at 2.52 Å and 6 Ti at 2.89 to 2.97 Å.", "In HSE06 some of the charge is in a band at a charge of 0, so that state is left out.", "These further numbers aren't settled. A state at a charge of 0 isn't counted, since some of the charge is in a band. If it is counted, then by HSE06's own states, at 0 and −1, (0/−1) lies 0.10 eV above the valence-band top. The energy of so spread a hole depends on the cell. At its one k-point, the perfect crystal's highest filled level lies 0.16 eV below the valence-band top, and the hole gains up to 0.14 eV by exchange with itself."], "on_the_method": {"known_error": "Only two deep acceptors' levels were checked, which were 0.06 and 0.13 eV deeper than measured."}}, "run_times": {"this_property": ["Our DFT code, r²SCAN single point (12 atoms, 75 k-points): 10 s on 4 vCPUs (AMD EPYC).", "Our DFT code, HSE06 single point with band energies (12 atoms, 75 k-points, bands at 2 k-points): 1.9 min on 16 vCPUs (AMD EPYC).", "Our DFT code, r²SCAN single point with band energies (12 atoms, 5×5×5 k-mesh, bands at 4 k-points): 13 s on 4 vCPUs (AMD EPYC).", "Our DFT code, r²SCAN DFPT Γ-point phonons, permittivity and Born charges with their ground state (12 atoms, 200 k-points, further k-points of its own for the field's response): 89 s on 16 vCPUs (AMD EPYC).", "pydefect, finite-size charge corrections, 8 runs: 2 s each on 4 vCPUs (AMD EPYC), summing to 16 s.", "Its runs, timed or not, include those on the perfect crystal, and the semilocal search for the defect's structures."]}}